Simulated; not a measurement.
{"formula": "YCrO3", "space_group": "C2/c", "property": "relaxed structure and formation energy", "method": {"name": "r²SCAN+U (U = 1 eV on Cr)", "program": "dft", "known_error": "On oxides and halides with a U in our tests, it missed measured formation enthalpies by 0.03 eV per atom and volumes by 1% on average. Its competing phases and elements may have used any of our builds. Put on one zero, their energies agreed within 0.13 meV per atom in nine of ten, but about one magnetic run in fifty ended in another state."}, "notes": ["A learned potential took the relaxation's first steps, and DFT finished it. No distortion of lower symmetry was looked for, except any that an order of spins or orbitals brings, so the crystal may be unstable against one.", "The hull is built from a list of measured and predicted phases of these elements, in the same method. Most of those were relaxed by a learned potential and then loosely by DFT, which in a few left the potential's cell as it was.", "The energies of the metals with a U, and of O₂, F₂ and Cl₂, each have a shift that is fitted to measured formation enthalpies.", "A label such as Cr1 counts that element's sites, in the structure's order.", "The formation energy is relative to hcp Y (ferromagnetic in r²SCAN, unlike the real metal; the moments lower that metal by about 40 meV per Y atom), Cr's fitted energy and O₂'s fitted energy.", "In our tests on oxides, the gap in r²SCAN with a U missed measured ones by 0.5 eV on average, and was about as often too wide as too narrow.", "r²SCAN+U can choose the wrong magnetic order, or give one to a crystal that really has none."], "values": {"formation_energy_eV_per_atom": -3.173, "energy_above_hull_meV_per_atom": 53, "band_gap_eV": 2.81, "gap_is_direct": false, "least_direct_gap_eV": 3.03, "density_g_per_cm3": 5.69, "volume_Å3_per_atom": 11.03, "magnetic_order": "ferrimagnetic", "kind_of_order_is_decided_in_this_method": true, "net_moment_μB_per_formula_unit": 0.0, "dimensions_of_bonding": 3, "is_polar": false, "nearest_neighbours_Å": {"Cr–O": 1.94, "Y–O": 2.22}, "neighbours": {"Y": "7 O (6 at 2.22 to 2.53 and 1 at 2.90 Å) [2 more O at 3.02 to 3.11 Å]", "Cr1": "6 O (2 at 1.94, 2 at 1.97 and 2 at 2.00 Å) [CrO₆ octahedron, angles 87 to 93°]", "Cr2": "6 O (2 at 1.94, 2 at 1.99 and 2 at 2.00 Å) [CrO₆ octahedron, angles 86 to 98°]", "O1": "2 Cr at 2.00 Å (146° apart) and 2 Y at 2.22 and 2.53 Å", "O2": "2 Cr at 1.94 Å (149° apart) and 2 Y at 2.30 Å", "O3": "2 Cr at 1.97 and 1.99 Å (153° apart) and 3 Y (1 at 2.33, 1 at 2.35 and 1 at 2.90 Å)"}, "shortest_distances_of_other_pairs_Å": {"Y–Cr": 3.14, "Y–Y": 3.63, "Cr–Cr": 3.74}, "lowest_mixture_of_other_formulas": [{"formula": "Cr2O3", "space_group": "R-3c", "share_of_atoms": 0.5, "formation_energy_eV_per_atom": -2.375, "structure_is_from": "the Materials Project"}, {"formula": "Y2O3", "space_group": "Ia-3", "share_of_atoms": 0.5, "formation_energy_eV_per_atom": -3.96, "structure_is_from": "the Materials Project"}], "energy_above_that_mixture_meV_per_atom": -6}, "measured": ["Measured on YCrO3 (Pnma): density 5780 kg/m³.", "Measured on YCrO3 (perovskite, Pnma): density 5.746 g/cm³ (from unit-cell volume)."], "structure": {"cell": {"a": 9.385, "b": 5.37, "c": 9.312, "beta": 109.89}, "sites": [["Y", "8f", 0.1368, 0.2159, 0.6352], ["Cr", "4c", 0.25, 0.25, 0], ["Cr", "4e", 0, 0.2643, 0.25], ["O", "8f", 0.071, 0.2368, 0.0706], ["O", "8f", 0.1511, 0.479, 0.8342], ["O", "8f", 0.1618, 0.0219, 0.3543]], "relaxed_in": "r²SCAN+U (U = 1 eV on Cr)", "before_relaxation": {"source": "a calculated one from the Alexandria database", "space_group": "C2/c", "cell": {"a": 9.582, "b": 5.48, "c": 9.426, "beta": 110.41}, "sites": [["Y", "8f", 0.1394, 0.2024, 0.6362], ["Cr", "4c", 0.25, 0.25, 0], ["Cr", "4e", 0, 0.2702, 0.25], ["O", "8f", 0.069, 0.2316, 0.0681], ["O", "8f", 0.1509, 0.4698, 0.8282], ["O", "8f", 0.1662, 0.032, 0.3574]]}}, "notes_on_the_results": {"notes": ["Through its 7 O, Y shares a face with 1 Cr, edges with 4 Y and 4 Cr, and corners with 2 Y and 3 Cr. Through its 6 O, Cr1 shares faces with 2 Y, edges with 2 Y, and corners with 4 Y and 6 Cr (Cr–O–Cr 146 to 153°). Through its 6 O, Cr2 shares edges with 6 Y, and corners with 2 Y and 6 Cr (Cr–O–Cr 146 to 153°).", "The crystal lies 53 meV per atom above another structure of this formula, one from the Materials Project in space group Pnma. That structure has a formation energy of −3.226 eV per atom and 11.0 Å³ per atom, and is listed with 20 atoms in its primitive cell. On its own mesh of k-points, that structure's gap is 3.0 eV in r²SCAN+U (a full calculation may find another magnetic order, and a gap that differs by about 1 eV). The Materials Project or the COD lists a sample in that space group.", "Its opposed Cr moments are equal, as in an antiferromagnet, and it counts as ferrimagnetic only because no symmetry relates their sites.", "Occupations of the d shells' natural orbitals, out of 1 for each spin, with U = 1 eV on Cr: Cr1, majority 0.98 × 3, 0.30 × 2 and minority 0.25, 0.24, 0.11, 0.10 × 2; Cr2, majority 0.98 × 3, 0.30 × 2 and minority 0.25, 0.24, 0.11, 0.10 × 2.", "The band gap runs from the top of the valence bands at the zone-boundary point k = (1, 0, 0) in the spin of the positive moments to the bottom of the conduction bands at Γ in the other. The least direct gap within one spin lies at Γ. Here k is in the reciprocal axes of the conventional cell."]}, "run_times": {"relaxation_and_ground_state": ["The learned potential PET-OMat, first guess at the structure, which DFT may not use (20 atoms): 12 s on 4 vCPUs (AMD EPYC).", "r²SCAN+U single point, 9 runs (20 atoms): from 10 s (30 k-points, light settings) to 23 s (30 k-points, spin-polarised, light settings) on 4 vCPUs (AMD EPYC), summing to 2.4 min.", "r²SCAN+U single point, 9 runs (spin-polarised): from 11 s (40 atoms, 18 k-points, light settings) to 25 s (20 atoms, 192 k-points) on 16 vCPUs (AMD EPYC), summing to 2.5 min.", "r²SCAN+U relaxation, 3 runs (spin-polarised, 5 steps): from 13 s (20 atoms, 50 k-points) to 26 s (40 atoms, 24 k-points) on 16 vCPUs (AMD EPYC), summing to 53 s.", "r²SCAN+U single point with band energies, 2 runs (20 atoms, 192 k-points, spin-polarised): 15 s (bands at 10 k-points) and 27 s (bands at 97 k-points) on 16 vCPUs (AMD EPYC).", "Together these used 76 vCPU-minutes."]}}